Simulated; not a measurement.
{"formula": "SrYSe2F", "space_group": "P4/nmm", "property": "elastic stiffness", "method": {"name": "r²SCAN, from the stresses under strains of about 1% with the atoms relaxed, at 0 K", "program": "dft", "known_error": "In our tests of r²SCAN on semiconductors and insulators without moments, the bulk modulus was typically 6% from the measured one (167 crystals), and the shear modulus 4%, mostly too high (57). The strained cells have tetrahedra with Blöchl's correction."}, "notes": ["The constants are the independent ones, in Voigt's notation, with x along a and y in the plane of a and b.", "The first three moduli are a polycrystal's, as Hill's means of Reuss's and Voigt's bounds, and they give the sound speeds and the Debye temperature. The hydrostatic bulk modulus is a single crystal's, in the limit of zero pressure. The minimum conductivity is Cahill's estimate of what vibrations alone would carry in the same solid fully disordered, at high temperature, and isn't the crystal's.", "An elastically stable crystal can still have unstable vibrations."], "caution": "Some of these results are doubtful; see the notes after them.", "structure": {"origin_choice": 2, "cell": {"a": 4.103, "c": 14.429}, "sites": [["Sr", "2c", 0.25, 0.25, 0.0973], ["Y", "2c", 0.25, 0.25, 0.6223], ["Se", "2c", 0.25, 0.25, 0.4094], ["Se", "2c", 0.25, 0.25, 0.8025], ["F", "2a", 0.75, 0.25, 0]], "relaxed_in": "r²SCAN", "starting_structure": "a calculated one from the Alexandria database"}, "values": {"bulk_modulus_GPa": 58.2, "shear_modulus_GPa": 21.5, "young_modulus_GPa": 57.4, "poisson_ratio": 0.34, "elastically_stable": true, "elastic_constants_GPa": {"C11": 111, "C12": 34.1, "C13": 37.4, "C33": 86.2, "C44": 9.9, "C66": 41.6}, "density_g_per_cm3": 4.83, "hydrostatic_bulk_modulus_GPa": 57.9, "bulk_modulus_bounds_GPa": [57.9, 58.5], "shear_modulus_bounds_GPa": [17.3, 25.6], "universal_anisotropy_index": 2.4, "bulk_over_shear_modulus": 2.71, "young_moduli_along_x_y_z_GPa": [91.8, 91.8, 67.0], "linear_compressibilities_along_x_y_z_per_TPa": [5.01, 5.01, 7.26], "longitudinal_sound_speed_km_per_s": 4.24, "transverse_sound_speed_km_per_s": 2.11, "mean_sound_speed_km_per_s": 2.37, "debye_temperature_K": 243, "minimum_lattice_thermal_conductivity_W_per_m_K": 0.56}, "ground_state": {"method": "r²SCAN", "program": "dft", "energy_above_hull_meV_per_atom": 93, "magnetic_order": "none"}, "notes_on_the_results": {"notes": ["The crystal is so anisotropic that its polycrystal's shear modulus, and what follows from that, is only a rough guide.", "The remaining notes are on the crystal's structure and ground state.", "In r²SCAN, a gap as narrow as this crystal's is often half the real one, or less."]}, "run_times": {"this_property": ["r²SCAN relaxation in a fixed cell for the elastic constants, 5 runs (10 atoms, 1,445 k-points): from 21 s (3 steps) to 58 s (5 steps) on 16 vCPUs (AMD EPYC), summing to 3.5 min.", "r²SCAN single point for the elastic constants (10 atoms, 1,445 k-points): 16 s on 16 vCPUs (AMD EPYC).", "Together these used 60 vCPU-minutes."]}}